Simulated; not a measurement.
{"formula": "V2O5", "space_group": "Pmmn", "property": "the gap in a hybrid that is tuned to an exact condition in this crystal", "method": {"name": "an optimally tuned hybrid, starting from the crystal as relaxed in r²SCAN+rVV10", "program": "Our DFT code; Quantum ESPRESSO 7.5 and the patched development version 8.0dev_s227 for the tuning; Wannier90 4.0.3", "run_in": "an optimally tuned hybrid", "in_general": "It is a PBE-based variant of Wing et al.'s hybrid (arXiv:2012.03278). Exact exchange has a share 1/ε∞ at long range. At short range it is tuned until removing an electron from a valence Wannier function costs its level's depth. Elements beyond Ni bring spin–orbit coupling. On 16 simple solids' measured cells, ours missed measured gaps by 0.13 eV on average, 0.4 at worst, allowing for omitted zero-point motion. Quantum ESPRESSO gives the energies, Wannier90 the function, pydefect the images' term and our DFT code the bands. Our own scripts find the share and the function's level and spread, and take spin–orbit coupling and off-mesh edges from a simpler hybrid.", "caveats": ["With r²SCAN's permittivity in place of a hybrid's, this version's gaps lay 0.1 eV under the published method's on average in 16 solids, and 0.3 eV under at most."]}, "notes": ["The crystal as relaxed in r²SCAN+rVV10 was calculated, with no atom moved, in a hybrid based on PBE whose share of exact exchange changes smoothly with the distance between electrons, from one value to another, and is half-way at 1.3 Å. That distance, set by a range parameter of 0.2 per bohr, is held fixed. Quantum ESPRESSO and Wannier90 tuned the share, and our DFT code gave the bands.", "The share at short range was tuned on a Wannier function of the topmost isolated valence bands (15 per formula unit), the one whose mean level was highest in a first trial. Its centre is at O, and its spread is 1.07 Å²."], "caution": "Some of these results are doubtful; see the notes after them.", "structure": {"origin_choice": 2, "cell": {"a": 3.535, "b": 11.564, "c": 4.222}, "sites": [["V", "4e", 0.25, 0.1018, 0.1118], ["O", "2a", 0.25, 0.25, 1.0064], ["O", "4e", 0.25, 0.1032, 0.4852], ["O", "4e", 0.25, 0.5687, 0.9962]], "relaxed_in": "r²SCAN+rVV10", "starting_structure": "a measured one from the Crystallography Open Database"}, "values": {"band_gap_by_the_optimally_tuned_hybrid_in_eV": 3.45, "excess_of_the_least_direct_gap_over_the_band_gap_by_the_optimally_tuned_hybrid_in_eV": 0.36, "tuned_share_of_exact_exchange_at_short_range_in_%": 19, "spread_of_the_Wannier_function_that_it's_tuned_on_in_Å²": 1.07}, "notes_on_the_results": {"notes": ["At long range the share is 19.0%, the inverse of the electronic permittivity, which by perturbation theory in r²SCAN is 5.26, the mean of the principal values 3.89, 5.74 and 6.15. One share is a rough description of screening that differs so much by direction.", "In exact theory, taking an electron out of the highest filled level costs just that level's depth. A solid's bands are too spread out to show whether a hybrid obeys this, so it is asked of the function. In a cell of 56 atoms, with 0.44 eV added for the hole's periodic images, taking the electron out cost 0.04 eV more than the depth at a share of 18%, and 0.38 eV less than the depth at a share of 28%. A straight line through those gives the tuned share, 19.0%. An error of a tenth in the images' term would move that by 1.0 points.", "Band gap in the tuned hybrid, without spin–orbit coupling: 3.45 eV, indirect, from a point near k = (0.47, 0, 0.5) to Γ. The least direct gap is 3.81 eV, at the zone-boundary point k = (0, 0, 0.5). Here k is in the reciprocal axes of the conventional cell."]}, "run_times": {"this_calculation": ["Our DFT code, r²SCAN DFPT permittivity and Born charges with their ground state (14 atoms, 100 k-points, further k-points of its own for the field's response): 11 s on 16 vCPUs (AMD EPYC).", "pydefect, image-charge correction: 2 s on 4 vCPUs (AMD EPYC).", "Our DFT code, PBE-based global hybrid single point with band energies (14 atoms, 64 k-points, bands at 3 k-points): 34 s on 16 vCPUs (AMD EPYC).", "Our DFT code, range-separated hybrid single point (14 atoms, 64 k-points): 23 s on 16 vCPUs (AMD EPYC)."]}}